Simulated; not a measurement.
{"formula": "RbEu(SeO4)2", "space_group": "C2/m", "property": "band gap and magnetic moments under pressure", "method": {"name": "r²SCAN, from cells of slightly less and more volume with the shape and atoms relaxed, at 0 K", "program": "dft", "known_error": "In our tests of r²SCAN on nine mostly stiff crystals without moments, the gap's dE/d ln V was on average 1.0 eV from the measured one and its dE/dP 7 meV per GPa, though a soft crystal's error per GPa can be many times that, and those tests say nothing of a magnet's slopes."}, "notes": ["The remaining notes are on the crystal's structure and ground state.", "r²SCAN puts Eu's filled 4f levels too high, which narrows the gap of a compound of divalent Eu or closes it, and its volume can be 5% too small. It also binds trivalent Eu too weakly, by about 0.6 eV for each Eu atom beyond its usual error, in our test against measurement.", "Beside the open 4f shell of trivalent Ce, Eu or Yb, the gap in r²SCAN usually opens at the 4f levels, and was 4 to 8 times too narrow in our tests on five oxides.", "r²SCAN can choose the wrong magnetic order, or give one to a crystal that really has none."], "caution": "Some of these results are doubtful; see the notes after them.", "structure": {"cell": {"a": 8.916, "b": 5.832, "c": 8.615, "beta": 93.6}, "sites": [["Rb", "2a", 0, 0, 0], ["Eu", "2c", 0, 0, 0.5], ["Se", "4i", 0.3785, 0, 0.7194], ["O", "4i", 0.2498, 0, 0.5729], ["O", "4i", 0.3116, 0, 0.8893], ["O", "8j", 0.0165, 0.2695, 0.3025]], "relaxed_in": "r²SCAN", "starting_structure": "a guess, made by putting other elements into another crystal's structure, and relaxing or resizing it with learned potentials"}, "values": {"gap_slope_with_pressure_meV_per_GPa": 24.1, "gap_slope_with_log_volume_eV": -0.33, "least_direct_gap_slope_with_log_volume_eV": -0.41, "log_moment_slope_with_log_volume": 0.0, "hydrostatic_bulk_modulus_GPa": 13.9}, "ground_state": {"method": "r²SCAN", "program": "dft", "energy_above_hull_meV_per_atom": 0, "band_gap_eV": 0.7, "magnetic_order": "ferromagnetic", "kind_of_order_is_decided_in_this_method": false}, "notes_on_the_results": {"notes": ["With 2% less and more volume (steps of 0.02 in ln V), and the shape and atoms relaxed, in the same magnetic order, the pressure changes by +0.28 and −0.28 GPa, which is a bulk modulus of 13.9 GPa. Each 1% of volume changes a by 0.65%, b by 0.05% and c by 0.28%, and the angles too.", "The r²SCAN gap changes by +6 meV when squeezed and by −8 meV when stretched, so dE/d ln V is −0.33 eV and dE/dP is 24.1 meV per GPa.", "The least direct gap changes by +8 meV when squeezed and by −8 meV when stretched, so its dE/d ln V is −0.41 eV and its dE/dP is 29.4 meV per GPa.", "The integral of the spin density's size, which is 0.53 μB per atom, changes by +0.01% when squeezed and by 0.00% when stretched, so d ln m/d ln V is 0.00. The net moment doesn't change.", "A slope of under 1 eV in the volume is within the method's error, so even its sign is unsure.", "The remaining notes are on the crystal's structure and ground state.", "Its Eu has a moment of about 6 μB, which marks it as trivalent, or nearly so. The real trivalent ion has no moment in its ground state, since its orbital moment, which is left out here, cancels its spin. r²SCAN also puts its one empty majority-spin 4f level at or just above the Fermi level, which closes any real gap or makes it far too narrow.", "The magnetic order is undecided, since the lowest states are too close to rank with confidence."]}, "run_times": {"this_property": ["r²SCAN relaxation in a fixed cell, 9 runs (12 atoms, 180 k-points, spin-polarised): from 19 s (2 steps) to 1.8 min (6 steps) on 16 vCPUs (Intel Xeon), summing to 7.0 min.", "r²SCAN single point with band energies, 3 runs (12 atoms, 180 k-points, bands at 52 k-points, spin-polarised): 14 to 34 s each on 16 vCPUs (Intel Xeon), summing to 72 s.", "Together these used 2.2 vCPU-hours."]}}